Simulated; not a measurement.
{"formula": "BiZrO4", "space_group": "Cmmm", "property": "orbital make-up of the electronic states", "method": {"name": "r²SCAN, with Löwdin's projections of the states", "program": "our DFT code", "known_error": "In our tests on 61 crystals, our DFT code and VASP agreed within 0.05 eV on a centre and 1 point on a share nine times in ten, but another choice of orbitals often changes a share by 10 to 60% of itself, and typically moves a centre by 0.1 eV, or by 0.3 for an early metal's d and 0.7 for a metal's p."}, "notes": ["Our DFT code projects the states on free atoms' orbitals, made orthogonal by Löwdin's method, and our own script averages over energy, so counts and shares are approximate.", "A shell's centre is the mean energy of the middle 80% of its filled states, over all its element's atoms, and its marks are the means around their 10% and 90% points. Its count includes its share of the bonds, so a formally empty shell has one too.", "What a shell has below the lowest energy that is counted, as in the 2s bands of N, O and F, is left out, so its count can be short.", "Energies are from the Fermi level, and states are counted down to −12 eV, or −17 for Bi 6s. A shell may have gaps between its marks, so its centre is a mean and needn't be a level. Weight in a distant band can pull a mark far out, and the centre too.", "Densities of states are of both spins, and are converged to about 5%, except beside narrow peaks and in dips. Those at the Fermi level are averaged over about 0.1 eV, so beside a steep edge they take in its tail.", "The rest of the states lies in shells that aren't named, such as most elements' outer s, or in no orbital, as between the atoms. Most metals' empty p shells aren't projected on, so their neighbours' counts and shares take in part of that weight.", "These states are calculated without spin–orbit coupling, which would split Bi 6p."], "caution": "The crystal's structure or ground state is in some doubt; see the notes after the results.", "values": {"filled_shells": {"Bi 6s": {"electrons_per_atom": 1.4, "centre_eV": -8.99, "lower_mark_eV": -10.8, "upper_mark_eV": -0.5}, "Bi 6p": {"electrons_per_atom": 1.1, "centre_eV": -5.35, "lower_mark_eV": -6.3, "upper_mark_eV": -3.7}, "Zr 4d": {"electrons_per_atom": 1.7, "centre_eV": -4.39, "lower_mark_eV": -6.1, "upper_mark_eV": -2.6}, "O 2p": {"electrons_per_atom": 4.9, "centre_eV": -3.64, "lower_mark_eV": -6.0, "upper_mark_eV": -2.2}}, "states_at_the_fermi_level_per_eV_per_atom": 0.24, "mean_states_per_eV_per_atom_in_ranges_from_the_fermi_level": {"−1.5 to 0 eV": 0.11, "−0.3 to 0 eV": 0.21, "0 to 0.3 eV": 0.28, "0 to 1.5 eV": 0.11}, "shares_at_the_fermi_level_percent": {"O 2p": 62, "Bi 6s": 27, "Zr 4d": 6, "Bi 6p": 1, "the rest": 5}, "states_at_the_fermi_level_per_eV_per_atom_of_its_element": {"Bi 6s": 0.39, "Bi 6p": 0.008, "Zr 4d": 0.083, "O 2p": 0.22}}, "structure": {"cell": {"a": 7.062, "b": 7.059, "c": 3.387}, "sites": [["Bi", "2a", 0, 0, 0], ["Zr", "2c", 0.5, 0, 0.5], ["O", "4g", 0.3174, 0, 0], ["O", "4j", 0, 0.2013, 0.5]], "relaxed_in": "r²SCAN", "starting_structure": "a calculated one from the Alexandria database"}, "ground_state": {"method": "r²SCAN", "program": "our DFT code", "energy_above_hull_meV_per_atom": 118, "magnetic_order": "none"}, "notes_on_the_results": {"notes": ["Within 1.5 eV of the Fermi level the density of states, per eV and atom and averaged over about 0.1 eV, is highest (0.34) at +0.35 eV. It stays above half of that from −0.38 to +0.53 eV. Within 1.5 eV of the Fermi level it is lowest (0.000) at the upper end of that range.", "The remaining notes are on the crystal's structure and ground state.", "Another structure of this formula, one from the Materials Project in space group P-1, lies 74 meV per atom below the crystal.", "By the formula's charges, its Bi has a partly filled s shell, so in the real crystal those ions may split into two valences and open a gap. In our tests BaBiO₃, SrBiO₃ and BiO₂ were metals with one Bi site, but had gaps in lower forms with two."]}, "run_times": {"this_property": ["Our DFT code, r²SCAN single point with density of states (6 atoms, 539 k-points, 3,211-point k-mesh for the density of states): 11 s on 16 vCPUs (AMD EPYC)."]}}